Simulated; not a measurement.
{"formula": "K2S3O6", "space_group": "Pnma", "property": "electric field gradients and quadrupole couplings", "method": {"name": "r²SCAN", "program": "dft", "known_error": "In our tests on 74 crystals, 83 quadrupole couplings of various elements lay typically 10% from the measured ones, and within 25% four times in five, though small ones can be far off."}, "notes": ["The gradients are for atoms at rest. Vzz is the tensor's principal value of largest size. A coupling is the size of eQVzz/h, for the isotope's tabulated quadrupole moment Q (Stone, IAEA, INDC(NDS)-0833, 2021). A site's number counts its element's sites in the structure's order.", "The remaining notes are on the crystal's structure and ground state.", "The gap in r²SCAN is typically 20 to 30% too narrow, by our tests."], "caution": "The crystal's structure or ground state is in some doubt; see the notes after the results.", "values": {"sites": {"K1": {"Vzz_1e21_V_per_m2": 0.88, "asymmetry": 0.34, "Vzz_axis": "at 36° to its shortest bond (to O)", "isotope": "39K", "quadrupole_coupling_size_MHz": 1.29, "highest_NQR_line_MHz": 0.657}, "K2": {"Vzz_1e21_V_per_m2": 0.36, "asymmetry": 0.45, "Vzz_axis": "at 55° to its shortest bond (to O)", "isotope": "39K", "quadrupole_coupling_size_MHz": 0.526, "highest_NQR_line_MHz": 0.272}, "S1": {"Vzz_1e21_V_per_m2": 3.02, "asymmetry": 0.04, "isotope": "33S", "quadrupole_coupling_size_MHz": 5.06, "highest_NQR_line_MHz": 2.53}, "S2": {"Vzz_1e21_V_per_m2": -27.0, "asymmetry": 0.54, "isotope": "33S", "quadrupole_coupling_size_MHz": 45.3, "highest_NQR_line_MHz": 23.7}, "S3": {"Vzz_1e21_V_per_m2": 2.27, "asymmetry": 0.0, "isotope": "33S", "quadrupole_coupling_size_MHz": 3.81, "highest_NQR_line_MHz": 1.9}, "O1": {"Vzz_1e21_V_per_m2": 12.2, "asymmetry": 0.25, "isotope": "17O", "quadrupole_coupling_size_MHz": 7.56, "highest_NQR_line_MHz": 2.24}, "O2": {"Vzz_1e21_V_per_m2": 12.3, "asymmetry": 0.28, "isotope": "17O", "quadrupole_coupling_size_MHz": 7.6, "highest_NQR_line_MHz": 2.25}, "O3": {"Vzz_1e21_V_per_m2": 12.4, "asymmetry": 0.29, "isotope": "17O", "quadrupole_coupling_size_MHz": 7.68, "highest_NQR_line_MHz": 2.27}, "O4": {"Vzz_1e21_V_per_m2": 12.4, "asymmetry": 0.27, "isotope": "17O", "quadrupole_coupling_size_MHz": 7.66, "highest_NQR_line_MHz": 2.27}}}, "structure": {"cell": {"a": 9.819, "b": 5.726, "c": 13.688}, "sites": [["K", "4c", 0.1322, 0.25, 0.0906], ["K", "4c", 0.1766, 0.25, 0.7607], ["S", "4c", 0.0313, 0.25, 0.3216], ["S", "4c", 0.0929, 0.25, 0.4699], ["S", "4c", 0.3053, 0.25, 0.4697], ["O", "4c", 0.3255, 0.25, 0.5757], ["O", "4c", 0.3838, 0.25, 0.1651], ["O", "8d", 0.0828, 0.0375, 0.2761], ["O", "8d", 0.1445, 0.5381, 0.9227]], "relaxed_in": "r²SCAN", "starting_structure": "a measured one from the Crystallography Open Database"}, "ground_state": {"method": "r²SCAN", "program": "dft", "energy_above_hull_meV_per_atom": 41, "magnetic_order": "none"}, "notes_on_the_results": {"notes": ["The remaining notes are on the crystal's structure and ground state.", "The crystal's relaxation moved far from the starting structure."]}, "run_times": {"this_property": ["r²SCAN single point with electric field gradients (44 atoms, 60 k-points): 15 s on 16 vCPUs (AMD EPYC)."]}}